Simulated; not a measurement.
{"formula": "Sc6IrGa5", "space_group": "Cmmm", "property": "optical response and colour of a metal", "method": {"name": "r²SCAN", "program": "dft", "known_error": "In our tests on 21 metals, its reflectance near 633 nm missed the measured one by 4 percentage points in the median, but by 19 to 28 in copper, TiN and AuAl₂, and in an earlier test by 38 in VN."}, "notes": ["The spectrum is that of independent particles, without local fields or spin–orbit coupling. The free electrons' damping isn't calculated, but taken as 0.1 eV. The transitions between bands are smeared by 0.1 eV, and their lifetimes, which would smooth peaks and dips, are left out.", "A reflectance is a flat surface's at normal incidence, and the colour is that of its mirror reflection in daylight. They and ε are means over polarisations. The film is free-standing and has that mean ε, and the sunlight is AM1.5G. The sphere is far smaller than the wavelength, and a value for a range is a mean over photon energy.", "The lowest plasmon is taken as the first energy at which ε₁ rises through zero with an ε₂ under 2, or under 5 if that zero is sharp. The strongest peak of energy loss can lie far higher. Over 8 eV ε₁ often grazes zero, so the plasmon can be many eV wide, and another zero could have counted. Its energy hasn't been tested against measurement."], "values": {"unscreened_plasma_energy_of_free_electrons_eV": 2.58, "least_unscreened_plasma_energy_over_polarisations_eV": 2.48, "polarisation_of_plasmon_and_onset": "none, as they are those of the mean ε", "lowest_plasmon_eV": 14.31, "interband_onset_eV": null, "reflectance_percent": {"450 nm": 51, "550 nm": 54, "633 nm": 57, "650 nm": 57}, "permittivity_at_633_nm": {"ε1": -1.0, "ε2": 23}, "interband_ε2": {"0.5 eV": 40, "0.75 eV": 42, "1 eV": 36, "1.25 eV": 41, "1.5 eV": 38, "2 eV": 22, "3 eV": 15, "5 eV": 8.8}, "plasmonic_quality_−ε1/ε2_at_633_nm": 0.04, "colour_CIELAB": {"L*": 79, "a*": 1, "b*": 3, "C*": 3}, "sunlight_absorbed_by_an_opaque_piece_percent": 42, "daylight_through_a_10_nm_film_percent": 22, "width_of_hyperbolic_range_eV": 0.0, "absorption_of_a_small_sphere_in_water_um2_per_um3": {"400 to 700 nm": 14, "700 to 1350 nm": 3.7}, "mean_interband_ε2_from_800_to_2500_nm": 40}, "structure": {"cell": {"a": 4.704, "b": 14.105, "c": 6.598}, "sites": [["Sc", "4k", 0, 0, 0.2481], ["Sc", "8n", 0, 0.3368, 0.2455], ["Ir", "2b", 0.5, 0, 0], ["Ga", "2c", 0.5, 0, 0.5], ["Ga", "4i", 0, 0.1658, 0], ["Ga", "4j", 0, 0.1706, 0.5]], "relaxed_in": "r²SCAN", "starting_structure": "a calculated one from the Alexandria database"}, "ground_state": {"method": "r²SCAN", "program": "dft", "energy_above_hull_meV_per_atom": 35, "magnetic_order": "none"}, "notes_on_the_results": {"notes": ["The free electrons' plasma energy is 2.58 eV (2.6 along a, 2.5 along b and 2.6 along c). The mean ε₁ first rises through zero at 0.32 eV, but with an ε₂ of 50 that is too damped to count as a plasmon. The lowest zero that is sharp, or has little loss, is the plasmon at 14.31 eV.", "Up to 8 eV, the mean ε₂ of the transitions between bands has a local peak of 42 at 0.7 eV. It is already over 1 at 0.3 eV, the lowest energy that is looked at, so no onset is given. A clear window, in which it stays under 1 just above the plasmon, is looked for only where the plasmon lies under 5 eV.", "At 633 nm, by axis, ε is 0.53 + 22i along a, −3.3 + 24i along b and −0.19 + 23i along c. Depending on the polarisation, it reflects 55% along a, 59% along b and 56% along c, a contrast of 4 points.", "The absorption of a small sphere of it in water has no strong, clear peak between 0.5 and 5 eV, but rises to 61 μm² per μm³ by 5 eV. The sphere's plasmon needs ε₁ near −3.5 and a small ε₂.", "From 1.86 eV to 2.31 eV, ε₁ is negative for one polarisation and positive for another, and that is the widest of several such stretches. But to count as hyperbolic it has to be larger in size than ε₂ in both, and no such range is 0.05 eV wide. Within that stretch it comes nearest at 2.16 eV, where ε is 0.81 + 21i along a, −2.7 + 20i along b and −0.27 + 21i along c."]}, "run_times": {"this_property": ["r²SCAN single point with independent-particle optics (12 atoms, 270 k-points, 135-point k-mesh for the optics, 175 bands, k·p interpolation between the k-points): 1.9 min on 4 vCPUs (AMD EPYC)."]}}